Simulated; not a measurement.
{"material": "amorphous In₅₉Hf₃₀Sn₁₁ oxide", "nominal_atomic_percent": {"Hf": 11.09, "In": 21.81, "O": 63.03, "Sn": 4.07}, "how_its_cells_were_made": "The learned potential PET-MAD-S 1.6 cooled 6 melts of about 100 atoms (starting temperature 3900 to 4500 K) at 92 to 260 K/ps, with its pressure corrected to DFT's, to 45% of their starting temperature, and then to 300 K in a few ps. VASP, in r²SCAN+rVV10 without spin, then relaxed each glass's atoms and volume at 0 K. Springs kept the hot anions from pairing. So fast a quench leaves more disorder than a real glass has, and the composition may really crystallise or unmix.", "cell": "Number 2 of 6. One cell's values scatter about the glass's.", "atoms_in_the_cell": {"Hf": 11, "In": 22, "O": 63, "Sn": 4}, "structure": {"method": "A learned potential's quench, last relaxed in r²SCAN+rVV10 by our DFT code.", "cubic_cell_side_angstrom": 10.945, "positions_angstrom": {"Hf": [[0.88, 8.4, 10.87], [10.16, 2.34, 2.97], [9.56, 9.28, 7.81], [5.54, 8.12, 6.07], [3.2, 8.11, 3.54], [2.02, 2.41, 4.57], [1.91, 9.79, 6.09], [10.4, 5.2, 0.04], [8.84, 7.59, 5.17], [4.75, 0.05, 4.49], [4.68, 2.29, 10.4]], "In": [[3.81, 9.15, 8.53], [7.11, 4.59, 10.68], [9.64, 0.31, 0.01], [1.37, 0.41, 9.15], [3.56, 4.92, 5.58], [6.28, 8.51, 2.52], [7.6, 5.11, 2.94], [9.02, 7.85, 1.7], [8.34, 10.58, 4.24], [5.1, 5.31, 8.31], [6.82, 0.92, 1.41], [3.8, 9.8, 0.82], [9.87, 1.3, 6.66], [3.82, 6.02, 0.93], [9.08, 5.56, 8.08], [1.53, 3.51, 8.23], [1.52, 6.53, 8.46], [0.68, 5.71, 3.02], [4.09, 1.65, 7.34], [6.91, 3.01, 5.78], [0.33, 9.78, 2.89], [1.6, 2.83, 0.72]], "O": [[0.08, 10.37, 6.68], [5.32, 4.2, 6.55], [5.52, 5.21, 2.05], [5.23, 6.12, 10.38], [3.82, 9.23, 5.41], [2.7, 0.56, 4.97], [4.21, 6.84, 4.93], [5.44, 1.34, 3.07], [1.27, 2.06, 2.73], [2.99, 5.23, 7.77], [4.47, 7.91, 1.76], [6.27, 2.89, 0.89], [9.58, 8.73, 3.58], [0.04, 2.5, 5.22], [1.45, 8.74, 4.38], [2.59, 6.33, 2.66], [8.68, 4.11, 6.55], [1.43, 4.59, 4.72], [7.25, 7.95, 0.68], [7.83, 8.84, 8.88], [0.24, 1.88, 8.14], [10.82, 9.73, 9.42], [7.1, 6.96, 5.9], [0.61, 1.12, 0.05], [5.73, 3.67, 9.4], [8.95, 1.69, 1.57], [0.1, 4.08, 1.7], [2.91, 2.19, 9.38], [3.65, 3.45, 3.98], [8.33, 1.5, 5.24], [2.45, 9.74, 10.14], [2.37, 7.02, 10.46], [8.64, 9.42, 5.96], [7.26, 6.03, 8.95], [10.72, 6.86, 9.71], [6.6, 3.64, 3.87], [5.43, 1.15, 8.84], [3.59, 3.49, 0.95], [5.46, 1.4, 5.83], [5.62, 9.81, 7.32], [5.02, 7.41, 7.96], [10.28, 0.42, 3.69], [8.52, 5.43, 1.1], [8.62, 0.23, 8.01], [6.22, 9.47, 4.53], [7.63, 0.3, 10.51], [9.12, 4.29, 9.78], [2.06, 8.31, 7.5], [10.25, 9.47, 0.99], [9.35, 4.01, 3.76], [7.54, 10.18, 2.35], [4.75, 0.66, 0.57], [9.66, 7.37, 7.11], [10.31, 6.28, 4.61], [7.7, 7.12, 3.33], [10.87, 6.86, 1.36], [2.66, 2.9, 6.51], [2.85, 10.89, 7.64], [1.1, 4.3, 10.16], [0.2, 5.02, 7.39], [3.98, 9.96, 2.93], [1.87, 8.96, 1.7], [5.29, 9.32, 10.04]], "Sn": [[10.42, 4.46, 5.52], [5.06, 3.32, 2.58], [6.8, 10.65, 8.77], [6.45, 7.67, 9.82]]}}, "density": {"method": "The volume that VASP's r²SCAN+rVV10 gave after the learned potential's quench.", "known_error": "It was 4% from the measured density (root mean square) in 45 oxide glasses and dense films.", "g_per_cm3": 7.56}, "thermal_conductivity": {"method": "Calculated by the harmonic theory of Allen and Feldman, in r²SCAN+rVV10 without spin, by our plane-wave PAW DFT code. That relaxed the cell's atoms again at its volume, to 0.003 eV/Å, and found its force constants by perturbation theory, at 500 eV and Γ. They were interpolated to 4×4×4 wavevectors, with the long-ranged forces of the Born charges. A mode's diffusivity sums its couplings to the others by the heat flux, and we gave that sum's delta function a Gaussian's standard deviation of 1 meV, which is four spacings of the lower half of the modes. The modes have Bose–Einstein statistics, and the structure is frozen at every temperature. Anharmonicity, the long free paths of sound waves, any electrons' heat and a film's interfaces are left out.", "known_error": "It usually reads low, and it failed its check on films. For about 55 bulk oxide glasses at room temperature, it gave a median 0.8 of the measured value, and 0.65 to 1.1 for eight in ten. About a quarter of those were measured as diffusivities, which we multiplied by our own heat capacities. For 19 oxide and nitride films the median was 0.8 too, but that range was 0.5 to 1.6, and it predicted the changes between one laboratory's films no better than assuming none. In–Zn and In–Ga–Zn oxides read 0.45 to 0.75, and no oxide of Hf or Zr could be checked. Other temperatures are nearly unchecked, and the cold values can be much lower still, as Si₃N₄'s was at 100 K.", "at_300_k_w_per_m_k": 0.823, "along_x_y_and_z_at_300_k_w_per_m_k": [0.843, 0.785, 0.841], "by_temperature_w_per_m_k": {"100 K": 0.44, "150 K": 0.586, "200 K": 0.693, "250 K": 0.769, "300 K": 0.823, "400 K": 0.889, "500 K": 0.925, "600 K": 0.946}}, "dielectric_response": {"method": "Perturbation theory in r²SCAN+rVV10 by our DFT code, on a shifted 2×2×2 mesh, with the ions' part from the harmonic modes at Γ. One soft mode can dominate that part in a cell.", "known_error": "These weren't themselves checked against measurements. In 356 oxide cells both constants were a median 2% above those of a method in VASP, whose static constant erred by about 25% against measured oxides. That one was 1.6 to 1.8 times too high for five of nine films with much La or Zr, and only 0.4 to 0.6 of the four highest measured constants, those of Nb₂O₅, SrTa₂O₆, LaLuO₃ and a bismuth borate.", "electronic_dielectric_constant": 4.29, "static_dielectric_constant": 16.9, "mean_born_charges_e": {"Hf": 4.86, "In": 3.35, "O": -2.28, "Sn": 4.11}}, "notes_on_the_results": {"remarks": ["1 of the 6 melts showed Bragg peaks at first, and ended amorphous only when cooled again, faster."]}, "run_times": ["r²SCAN+rVV10 relaxation, perturbation theory with a field and Allen–Feldman sums in our DFT code (100 atoms): 717 s on 16 vCPUs (AMD EPYC)."]}